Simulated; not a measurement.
{"formula": "Rh5Pt12Ag", "space_group": "C2/m", "property": "Bader charges", "method": {"name": "r²SCAN, with Bader's analysis of the density", "program": "our DFT code", "known_error": "In our tests on over 100 crystals, our DFT code's and VASP's mean charges of an element differed by 0.01 e in the median, and by about 0.3 e at most, in perchlorates, where our DFT code's match a calculation with all the electrons."}, "notes": ["A Bader charge is not an oxidation state: in a salt it's usually smaller, and in an alloy it also counts how the atoms share the space.", "Our own script averages the atoms' charges, and gives any maximum of the density on a bond between two like atoms of a non-metal or metalloid to those atoms.", "Electrons between the atoms, as in an electride, count as an atom's unless the density has a maximum there.", "The values leave out spin–orbit coupling.", "The remaining notes are on the crystal's structure and ground state.", "The magnetic orders were compared without spin–orbit coupling, which is strong on Rh, and can change which is lowest.", "r²SCAN can give a metal moments that are too large, or that the real one lacks, and can choose the wrong order."], "structure": {"cell": {"a": 14.352, "b": 8.311, "c": 4.806, "beta": 109.19}, "sites": [["Rh", "2a", 0, 0, 0], ["Rh", "4i", 0.1668, 0, 0.8339], ["Rh", "4i", 0.3309, 0, 0.6733], ["Pt", "4g", 0, 0.3324, 0], ["Pt", "4h", 0, 0.1619, 0.5], ["Pt", "8j", 0.166, 0.1655, 0.334], ["Pt", "8j", 0.168, 0.334, 0.8347], ["Ag", "2d", 0, 0.5, 0.5]], "relaxed_in": "r²SCAN", "starting_structure": "a calculated one from the Alexandria database"}, "values": {"mean_charges_e": {"Rh": 0.27, "Pt": -0.13, "Ag": 0.28}, "mean_basin_volumes_Å3": {"Rh": 13.6, "Pt": 15.8, "Ag": 13.4}}, "ground_state": {"method": "r²SCAN", "program": "our DFT code", "energy_above_hull_meV_per_atom": 31, "magnetic_order": "ferromagnetic"}, "run_times": {"this_property": ["Our DFT code, r²SCAN single point with Bader charges (18 atoms, 768 k-points, spin-polarised): 7.2 min on 16 vCPUs (Intel Xeon)."]}}